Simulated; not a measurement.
{"formula": "LaTiSn", "space_group": "P4/nmm", "property": "Bader charges", "method": {"name": "r²SCAN, with Bader's analysis of the density", "program": "our DFT code", "known_error": "In our tests on over 100 crystals, our DFT code's and VASP's mean charges of an element differed by 0.01 e in the median, and by about 0.3 e at most, in perchlorates, where our DFT code's match a calculation with all the electrons."}, "notes": ["A Bader charge is not an oxidation state: in a salt it's usually smaller, and in an alloy it also counts how the atoms share the space.", "Our own script averages the atoms' charges, and gives any maximum of the density on a bond between two like atoms of a non-metal or metalloid to those atoms.", "Electrons between the atoms, as in an electride, count as an atom's unless the density has a maximum there.", "The values leave out spin–orbit coupling.", "The remaining notes are on the crystal's structure and ground state.", "r²SCAN can give a metal moments that are too large, or that the real one lacks, and can choose the wrong order."], "caution": "The crystal's structure or ground state is in some doubt; see the notes after the results.", "structure": {"origin_choice": 2, "cell": {"a": 4.38, "c": 8.525}, "sites": [["La", "2c", 0.25, 0.25, 0.3519], ["Ti", "2a", 0.75, 0.25, 0], ["Sn", "2c", 0.25, 0.25, 0.7755]], "relaxed_in": "r²SCAN", "starting_structure": "a calculated one from the Alexandria database"}, "values": {"mean_charges_e": {"La": 1.19, "Ti": 0.83, "Sn": -2.02}, "mean_basin_volumes_Å3": {"La": 27.5, "Ti": 16.3, "Sn": 38.0}}, "ground_state": {"method": "r²SCAN", "program": "our DFT code", "energy_above_hull_meV_per_atom": 71, "magnetic_order": "ferrimagnetic"}, "notes_on_the_results": {"notes": ["The remaining notes are on the crystal's structure and ground state.", "In its magnetic order, a distortion shifts atoms by up to 0.01 Å, which is averaged out in the structure that is given."]}, "run_times": {"this_property": ["Our DFT code, r²SCAN single point with Bader charges (24 atoms, 128 k-points, spin-polarised): 3.0 min on 16 vCPUs (Intel Xeon)."]}}